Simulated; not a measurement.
{"formula": "AgTeSe4", "space_group": "P2/c", "property": "plasma frequency and Fermi velocity", "method": {"name": "r²SCAN+rVV10", "program": "The DFT code and BoltzTraP2 26.3.1", "known_error": "In our tests on 28 metals, its plasma frequencies missed the measured ones by 13% in the median and were mostly too high, most of all in the magnets Fe and FeSn, at 1.7 and 2.6 times the measured."}, "notes": ["BoltzTraP2 interpolated the bands from 496 irreducible k-points. The sums over the Fermi surface are at 300 K, without spin–orbit coupling. The plasma frequency is Drude's, unscreened. All electrons are taken to have one mean free path λ, which isn't calculated. Correlations that make electrons heavier are left out."], "values": {"plasma_frequency_eV": 2.12, "rms_fermi_velocity_1e5_m_per_s": 3.69, "resistivity_times_mean_free_path_1e-16_ohm_m2": 43.2, "lowest_plasma_frequency_eV": 1.53, "highest_plasma_frequency_eV": 2.73, "resistivity_times_mean_free_path_along_best_axis_1e-16_ohm_m2": 26.8, "resistivity_times_mean_free_path_along_worst_axis_1e-16_ohm_m2": 88.8}, "structure": {"cell": {"a": 5.375, "b": 7.66, "c": 8.228, "beta": 106.83}, "sites": [["Ag", "2e", 0, 0.2958, 0.25], ["Te", "2f", 0.5, 0.8135, 0.25], ["Se", "4g", 0.1854, 0.0855, 0.0514], ["Se", "4g", 0.3003, 0.4532, 0.5212]], "relaxed_in": "r²SCAN+rVV10", "starting_structure": "a calculated one from the Alexandria database"}, "ground_state": {"method": "r²SCAN+rVV10", "program": "dft", "energy_above_hull_meV_per_atom": 119, "magnetic_order": "none"}, "notes_on_the_results": {"notes": ["The plasma frequency is 2.73 eV at 12° from [10−1], 1.94 at 12° from [101] and 1.53 along b, with a root mean square of 2.12. On their own k-mesh, these sums have 0.34 states per eV and atom at the Fermi level.", "The resistivity times λ is 26.8 × 10⁻¹⁶ Ω m² at 13° from [10−1], 47.8 at 11° from [101] and 88.8 along b, with a harmonic mean of 43.2."]}, "run_times": {"this_property": ["r²SCAN+rVV10 single point with band energies, 5 runs (12 atoms, 144 k-points): from 19 s (bands at 70 k-points) to 39 s (bands at 320 k-points) on 16 vCPUs (AMD EPYC), summing to 2.6 min.", "BoltzTraP2, band interpolation and Boltzmann transport, 3 runs (12 atoms, 4 bands): from 2 s (70 irreducible k-points) to 3 s (496 irreducible k-points) on 4 vCPUs (AMD EPYC), summing to 7 s.", "Together these used 42 vCPU-minutes."]}}